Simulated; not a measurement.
{"formula": "BaCaRu2Si2", "space_group": "P4mm", "property": "optical response and colour of a metal", "method": {"name": "r²SCAN", "program": "dft", "known_error": "In our tests on 21 metals, its reflectance near 633 nm missed the measured one by 4 percentage points in the median, but by 19 to 28 in copper, TiN and AuAl₂, and in an earlier test by 38 in VN."}, "notes": ["The spectrum is that of independent particles, without local fields or spin–orbit coupling. The free electrons' damping isn't calculated, but taken as 0.1 eV. The transitions between bands are smeared by 0.1 eV, and their lifetimes, which would smooth peaks and dips, are left out.", "A reflectance is a flat surface's at normal incidence, and the colour is that of its mirror reflection in daylight. They and ε are means over polarisations. The film is free-standing and has that mean ε, and the sunlight is AM1.5G. The sphere is far smaller than the wavelength, and a value for a range is a mean over photon energy. The dip is the lowest clear local minimum from 390 to 750 nm, and its place is only rough.", "The lowest plasmon is taken as the first energy at which ε₁ rises through zero with an ε₂ under 2, or under 5 if that zero is sharp. The strongest peak of energy loss can lie far higher. Over 8 eV ε₁ often grazes zero, so the plasmon can be many eV wide, and another zero could have counted. Its energy hasn't been tested against measurement."], "values": {"unscreened_plasma_energy_of_free_electrons_eV": 2.38, "polarisation_of_plasmon_and_onset": "none, as they are those of the mean ε", "lowest_plasmon_eV": 11.86, "interband_onset_eV": null, "reflectance_percent": {"450 nm": 38, "550 nm": 39, "633 nm": 37, "650 nm": 36}, "permittivity_at_633_nm": {"ε1": 5.1, "ε2": 10}, "dip_in_reflectance": {"wavelength_nm": 670, "reflectance_percent": 35}, "interband_ε2": {"0.5 eV": 21, "0.75 eV": 27, "1 eV": 21, "1.25 eV": 14, "1.5 eV": 16, "2 eV": 11, "3 eV": 7.7, "5 eV": 6.3}, "colour_CIELAB": {"L*": 69, "a*": -3, "b*": 2, "C*": 4}, "sunlight_absorbed_by_an_opaque_piece_percent": 56, "daylight_through_a_10_nm_film_percent": 38, "width_of_hyperbolic_range_eV": 0.0, "absorption_of_a_small_sphere_in_water_um2_per_um3": {"400 to 700 nm": 19, "700 to 1350 nm": 8.5}, "mean_interband_ε2_from_800_to_2500_nm": 21}, "structure": {"cell": {"a": 4.281, "c": 7.671}, "sites": [["Ba", "1a", 0, 0, 0], ["Ca", "1b", 0.5, 0.5, 0.3879], ["Ru", "2c", 0.5, 0, 0.6598], ["Si", "1a", 0, 0, 0.5241], ["Si", "1b", 0.5, 0.5, 0.8011]], "relaxed_in": "r²SCAN", "starting_structure": "a calculated one from the Open Quantum Materials Database"}, "ground_state": {"method": "r²SCAN", "program": "dft", "energy_above_hull_meV_per_atom": 23, "magnetic_order": "none"}, "notes_on_the_results": {"notes": ["The mean ε₁ first rises through zero at 0.40 eV, but with an ε₂ of 24 that is too damped to count as a plasmon. The lowest zero that is sharp, or has little loss, is the plasmon at 11.86 eV.", "Up to 8 eV, the mean ε₂ of the transitions between bands has local peaks of 27 at 0.8 eV and 10 at 4.0 eV. It is already over 1 at 0.3 eV, the lowest energy that is looked at, so no onset is given. A clear window, in which it stays under 1 just above the plasmon, is looked for only where the plasmon lies under 5 eV.", "At 633 nm, depending on the polarisation, it reflects 39% across c and 32% along c, a contrast of 7 points.", "Between 0.5 and 5 eV, a small sphere of it in water absorbs with its most prominent peak at 1.73 eV, where its cross-section for each volume is 17 μm² per μm³ and ε is −1.1 + 6.3i for the polarisation that absorbs most. By 5 eV that cross-section has risen further, to 57. The sphere's plasmon needs ε₁ near −3.5 and a small ε₂.", "From 4.00 eV to 4.77 eV, ε₁ is negative for one polarisation and positive for another, and that is the widest of several such stretches. But to count as hyperbolic it has to be larger in size than ε₂ in both, and no such range is 0.05 eV wide. Within that stretch it comes nearest at 4.24 eV, where ε is −1.7 + 7.8i across c and 3.8 + 7.1i along c."]}, "run_times": {"this_property": ["r²SCAN single point with independent-particle optics (6 atoms, 392 k-points, 196-point k-mesh for the optics, 92 bands, k·p interpolation between the k-points): 49 s on 4 vCPUs (AMD EPYC)."]}}